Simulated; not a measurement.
{"formula": "C18H17NO2S", "space_group": "P2_1", "property": "orbital make-up of the electronic states", "method": {"name": "r²SCAN+rVV10, with Löwdin's projections of the states", "program": "our DFT code", "known_error": "In our tests on 61 crystals, our DFT code and VASP agreed within 0.05 eV on a centre and 1 point on a share nine times in ten, but another choice of orbitals often changes a share by 10 to 60% of itself, and typically moves a centre by 0.1 eV, or by 0.3 for an early metal's d and 0.7 for a metal's p."}, "notes": ["Our DFT code projects the states on free atoms' orbitals, made orthogonal by Löwdin's method, and our own script averages over energy, so counts and shares are approximate.", "A shell's centre is the mean energy of the middle 80% of its filled states, over all its element's atoms, and its marks are the means around their 10% and 90% points. Its count includes its share of the bonds, so a formally empty shell has one too.", "Energies are from the valence-band top, and states are counted down to −12 eV. A shell may have gaps between its marks, so its centre is a mean and needn't be a level. Weight in a distant band can pull a mark far out, and the centre too.", "The shares of the highest filled and the lowest empty state are means over any states that are degenerate with them. Those within 0.3 eV can differ, since a flatter band nearby can outweigh that state.", "The rest of the states lies in shells that aren't named, such as most elements' outer s, or in no orbital, as between the atoms.", "The remaining notes are on the crystal's structure and ground state.", "In a crystal of molecules, the gap in r²SCAN+rVV10 was typically 35 to 45% narrower than by G₀W₀ in our tests."], "caution": "Some of these results are doubtful; see the notes after them.", "values": {"filled_shells": {"C 2p": {"electrons_per_atom": 2.8, "centre_eV": -5.4, "lower_mark_eV": -9.8, "upper_mark_eV": -1.7}, "H 1s": {"electrons_per_atom": 0.7, "centre_eV": -6.13, "lower_mark_eV": -10.4, "upper_mark_eV": -3.4}, "O 2p": {"electrons_per_atom": 4.5, "centre_eV": -4.45, "lower_mark_eV": -8.6, "upper_mark_eV": -1.6}, "N 2p": {"electrons_per_atom": 3.5, "centre_eV": -6.61, "lower_mark_eV": -10.9, "upper_mark_eV": -1.4}, "S 3p": {"electrons_per_atom": 4.0, "centre_eV": -2.91, "lower_mark_eV": -6.8, "upper_mark_eV": 0.0}}, "shares_within_0.3_eV_of_the_valence_band_top_percent": {"S 3p": 40, "C 2p": 37, "N 2p": 13, "O 2p": 7, "H 1s": 1, "the rest": 3}, "shares_within_0.3_eV_of_the_conduction_band_bottom_percent": {"C 2p": 79, "O 2p": 9, "N 2p": 2, "S 3p": 2, "H 1s": 2, "the rest": 6}, "shares_of_the_highest_filled_state_percent": {"S 3p": 42, "C 2p": 36, "N 2p": 12, "O 2p": 7, "H 1s": 1, "the rest": 3}, "shares_of_the_lowest_empty_state_percent": {"C 2p": 78, "O 2p": 10, "S 3p": 2, "H 1s": 2, "N 2p": 1, "the rest": 6}}, "structure": {"cell": {"a": 5.646, "b": 7.873, "c": 16.505, "beta": 96.91}, "sites": [["C", "2a", 0.0021, 0, 0.2997], ["C", "2a", 0.0384, 0.5912, 0.9938], ["C", "2a", 0.0849, 0.5425, 0.9166], ["C", "2a", 0.065, 0.7067, 0.2657], ["C", "2a", 0.1375, 0.1609, 0.6986], ["C", "2a", 0.1353, 0.8765, 0.2655], ["C", "2a", 0.2028, 0.4544, 0.6667], ["C", "2a", 0.1974, 0.5506, 0.0629], ["C", "2a", 0.1876, 0.5788, 0.2188], ["C", "2a", 0.227, 0.8404, 0.5205], ["C", "2a", 0.2711, 0.2847, 0.6651], ["C", "2a", 0.2913, 0.4517, 0.9068], ["C", "2a", 0.3169, 0.4461, 0.255], ["C", "2a", 0.3576, 0.4354, 0.3448], ["C", "2a", 0.4081, 0.4622, 0.0536], ["C", "2a", 0.4178, 0.9234, 0.8742], ["C", "2a", 0.4502, 0.4129, 0.9755], ["C", "2a", 0.4744, 0.7687, 0.5429], ["H", "2a", 0.0403, 0.0779, 0.1356], ["H", "2a", 0.0174, 0.7104, 0.1275], ["H", "2a", 0.0564, 0.132, 0.2988], ["H", "2a", 0.1222, 0.1629, 0.999], ["H", "2a", 0.0982, 0.7755, 0.5541], ["H", "2a", 0.1888, 0.0281, 0.6976], ["H", "2a", 0.1728, 0.8209, 0.4555], ["H", "2a", 0.2209, 0.9761, 0.5339], ["H", "2a", 0.3114, 0.5515, 0.6432], ["H", "2a", 0.2938, 0.912, 0.2383], ["H", "2a", 0.2638, 0.8552, 0.8918], ["H", "2a", 0.3293, 0.415, 0.8463], ["H", "2a", 0.4305, 0.2486, 0.6387], ["H", "2a", 0.3551, 0.0383, 0.8411], ["H", "2a", 0.3859, 0.8451, 0.0309], ["H", "2a", 0.393, 0.3315, 0.4896], ["H", "2a", 0.4786, 0.6329, 0.5311], ["O", "2a", 0.3125, 0.5453, 0.3925], ["O", "2a", 0.453, 0.2849, 0.37], ["N", "2a", 0.1402, 0.6163, 0.137], ["S", "2a", 0.4566, 0.2891, 0.2008]], "relaxed_in": "r²SCAN+rVV10", "starting_structure": "a measured one from the Crystallography Open Database"}, "ground_state": {"method": "r²SCAN+rVV10", "program": "our DFT code", "energy_above_hull_meV_per_atom": 186, "magnetic_order": "none"}, "notes_on_the_results": {"notes": ["What a shell has below the lowest energy that is counted, as in the 2s bands of N, O and F, is left out, so its count can be short. That limit may run through a band here, so the marks and centres of H 1s and N 2p may depend on it.", "The remaining notes are on the crystal's structure and ground state.", "Its volume ends 7% smaller than in the measured structure from which it began. The calculation leaves out thermal and zero-point expansion."]}, "run_times": {"this_property": ["Our DFT code, r²SCAN+rVV10 single point with density of states (78 atoms, 60 k-points, 280-point k-mesh for the density of states): 7.2 min on 16 vCPUs (Intel Xeon)."]}}